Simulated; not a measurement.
{"formula": "Ba2La(CO3)3F", "space_group": "P2_1/m", "property": "spin–orbit splittings at the band edges", "method": {"name": "r²SCAN with spin–orbit coupling", "program": "dft", "known_error": "In our tests on 11 semiconductors with no atom heavier than tellurium, r²SCAN's split-off energies were typically 5% under the measured ones (in Carrier and Wei, arXiv:cond-mat/0403409), while its gaps are usually too narrow, and its spin splittings have had only one test against measurement (Sakano et al., arXiv:1205.3005)."}, "notes": ["The bands, and so the gap, were made self-consistent with spin–orbit coupling, with no atom moved.", "The crystal has an inversion, which with time reversal keeps every level twofold, so no band's spins are split.", "Coordinates of k are in the reciprocal axes of the conventional cell.", "The remaining notes are on the crystal's structure and ground state.", "The gap in r²SCAN is typically 20 to 30% too narrow, by our tests."], "values": {"r²SCAN_gap_without_the_coupling_eV": 4.81, "r²SCAN_gap_with_the_coupling_eV": 4.75, "valence_top_at": "zone-boundary point k = (0.5, 0, −0.5)", "conduction_bottom_at": "near k = (0.33, 0, 0.08)", "valence_spin_splitting_meV": 0, "valence_spin_splitting_coefficient_α_eV_Å": 0, "conduction_spin_splitting_meV": 0, "conduction_spin_splitting_coefficient_α_eV_Å": 0}, "structure": {"cell": {"a": 6.656, "b": 5.118, "c": 13.144, "beta": 102.64}, "sites": [["Ba", "2e", 0.2152, 0.25, 0.4251], ["Ba", "2e", 0.2742, 0.25, 0.0835], ["La", "2e", 0.2262, 0.25, 0.7384], ["C", "2e", 0.6681, 0.25, 0.372], ["C", "2e", 0.7459, 0.25, 0.0718], ["C", "2e", 0.7856, 0.25, 0.7734], ["O", "2e", 0.611, 0.25, 0.799], ["O", "2e", 0.8083, 0.25, 0.3171], ["O", "2e", 0.8664, 0.25, 0.0086], ["O", "4f", 0.1221, 0.5338, 0.2375], ["O", "4f", 0.3215, 0.5322, 0.8989], ["O", "4f", 0.4016, 0.5309, 0.6039], ["F", "2e", 0.9814, 0.25, 0.5711]], "relaxed_in": "r²SCAN", "starting_structure": "a calculated one from the Materials Project"}, "ground_state": {"method": "r²SCAN", "program": "dft", "energy_above_hull_meV_per_atom": 0, "magnetic_order": "none"}, "notes_on_the_results": {"notes": ["Without the coupling, neither edge is a threefold level that lies clear of the other bands, so no split-off energy is given."]}, "run_times": {"this_property": ["r²SCAN+SOC single point with band energies (32 atoms, 24 k-points, with a search for the band edges over many further k-points): 29 s on 16 vCPUs (AMD EPYC)."]}}